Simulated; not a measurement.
{"formula": "Tl2P2S6", "space_group": "Immm", "property": "Seebeck coefficient against doping and temperature", "of": {"carriers": "electrons"}, "method": {"name": "Boltzmann equation at a constant relaxation time, on r²SCAN's bands with spin–orbit coupling", "program": "The DFT code and BoltzTraP2 26.3.1", "known_error": "In our only tests with gaps over 1 eV in r²SCAN, on three oxides and TiCoSb, whose gaps reach 2.2 eV, it fell short of all 14 measured coefficients, typically by a third."}, "notes": ["BoltzTraP2 interpolated the bands from 185 k-points that symmetry leaves distinct, and misses further points near the edges by about 1 meV.", "Each mass is that of one parabolic band with as many electrons and the same conductivity or Seebeck coefficient.", "The values without an axis are for grains of all orientations side by side.", "While one sign of carrier conducts, the coefficient depends on how the relaxation time changes with energy, and not on its length. The second set of values has scattering in proportion to the density of states, which in doped crystals missed measurements by more, nearly always falling short, and sometimes had the wrong sign.", "The highest power factor is sought among the dopings of 10¹⁷ to 10²¹ per cm³ that give the coefficient the carriers' own sign, and leave the Fermi level within 0.5 eV of the gap.", "Doping only moves the Fermi level in the static crystal's bands, which is crude at 10²¹ per cm³. Phonon drag and polarons are left out, and whether the crystal can be so doped or so heated isn't calculated.", "The remaining notes are on the crystal's structure and ground state.", "The gap in r²SCAN is typically 20 to 30% too narrow, by our tests."], "values": {"net_doping_per_cm3": [1e+18, 1e+19, 1e+20, 1e+21], "seebeck_coefficient_microvolt_per_K": {"300 K": [-609, -412, -221, -58], "600 K": [-685, -487, -290, -102], "900 K": [-721, -523, -325, -130]}, "seebeck_coefficient_with_scattering_by_density_of_states_microvolt_per_K": {"300 K": [-548, -352, -172, -46], "600 K": [-648, -450, -256, -81], "900 K": [-694, -496, -299, -112]}, "seebeck_coefficient_by_axis_microvolt_per_K": {"a": {"300 K": [-617, -419, -228, -61], "600 K": [-690, -491, -294, -104], "900 K": [-722, -524, -326, -128]}, "b": {"300 K": [-600, -403, -217, -74], "600 K": [-704, -506, -311, -136], "900 K": [-757, -559, -362, -175]}, "c": {"300 K": [-604, -406, -215, -52], "600 K": [-676, -478, -281, -93], "900 K": [-712, -513, -315, -120]}}, "conductivity_over_relaxation_time_1e18_per_ohm_m_s": {"300 K": [0.026, 0.26, 2.4, 19], "600 K": [0.021, 0.21, 2.0, 17], "900 K": [0.018, 0.18, 1.7, 15]}, "conductivity_over_relaxation_time_by_axis_1e18_per_ohm_m_s": {"a": {"300 K": [0.035, 0.35, 3.4, 28], "600 K": [0.03, 0.3, 2.9, 25], "900 K": [0.026, 0.26, 2.5, 22]}, "b": {"300 K": [0.0059, 0.058, 0.54, 4.5], "600 K": [0.0049, 0.049, 0.48, 4.6], "900 K": [0.0047, 0.047, 0.47, 4.6]}, "c": {"300 K": [0.036, 0.36, 3.4, 24], "600 K": [0.027, 0.27, 2.7, 21], "900 K": [0.022, 0.22, 2.2, 18]}}, "fermi_level_above_the_conduction_band_bottom_eV": {"300 K": [-0.12, -0.06, 0.01, 0.13], "600 K": [-0.3, -0.18, -0.05, 0.11], "900 K": [-0.49, -0.31, -0.13, 0.09]}, "conductivity_mass_in_electron_masses": {"300 K": [1.1, 1.1, 1.2, 1.5], "600 K": [1.4, 1.4, 1.4, 1.7], "900 K": [1.6, 1.6, 1.6, 1.9]}, "seebeck_mass_in_electron_masses": {"300 K": [2.5, 2.5, 2.5, 2.0], "600 K": [2.2, 2.2, 2.2, 1.9], "900 K": [1.9, 1.9, 1.9, 1.7]}, "highest_power_factor_over_relaxation_time_1e10_W_per_m_K2_s": {"300 K": 13, "600 K": 23, "900 K": 28}, "doping_at_that_power_factor_per_cm3": {"300 K": 2e+20, "600 K": 4e+20, "900 K": 5e+20}, "seebeck_coefficient_at_that_power_factor_microvolt_per_K": {"300 K": -162, "600 K": -178, "900 K": -184}, "gap_of_these_bands_eV": 2.02}, "structure": {"cell": {"a": 6.982, "b": 8.075, "c": 9.08}, "sites": [["Tl", "4g", 0, 0.2592, 0], ["P", "4i", 0, 0, 0.3374], ["S", "4h", 0, 0.1927, 0.5], ["S", "8m", 0.2406, 0, 0.2227]], "relaxed_in": "r²SCAN", "starting_structure": "a measured one from the Crystallography Open Database"}, "ground_state": {"method": "r²SCAN", "program": "dft", "energy_above_hull_meV_per_atom": 0, "magnetic_order": "none"}, "notes_on_the_results": {"notes": ["The bands have a gap of 2.02 eV, against a gap of 2.02 eV without spin–orbit coupling.", "Within 0.3 eV of their bottom, the conduction bands have minima at the zone-boundary point k = (0, 0.5, 0.5) (2 valleys), at the zone-boundary point k = (0, 0, 1) (one valley, 0.20 eV higher) and at the zone-boundary point k = (0, 0, 1) (one valley, 0.24 eV higher). Here k is in the reciprocal axes of the conventional cell. Valleys with a barrier of under 15 meV between them count as one."]}, "run_times": {"this_property": ["r²SCAN+SOC single point with band energies, 3 runs (10 atoms, 45 k-points): from 13 s (bands at 33 k-points) to 24 s (bands at 125 k-points) on 16 vCPUs (AMD EPYC), summing to 51 s.", "BoltzTraP2, band interpolation and Boltzmann transport (10 atoms, 9 bands, 185 irreducible k-points): 4 s on 4 vCPUs (AMD EPYC).", "BoltzTraP2, band interpolation and search for valleys (10 atoms, 9 bands, 185 irreducible k-points): 3 s on 4 vCPUs (AMD EPYC).", "Together these used 14 vCPU-minutes."]}}